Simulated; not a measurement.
{"step": "SiCH3* → CH3* + Si*", "face": "θ-CuAl₂(001)", "about": "Part of a network of reactions for the thermal atomic layer deposition of CuAl2 on itself. The slab was cut from the crystal at rev-vdW-DF2's lattice (a = 6.044, c = 4.870 Å), and is 7.1 Å thick, with its lowest 55% of atoms held and Al outermost. In rev-vdW-DF2 it had the lowest surface energy of 29 endings of 9 low-index faces that aren't polar, each in its smallest cell, at chemical potentials midway between those of the film's equilibria with its two neighbouring solids. In rev-vdW-DF2's tests of this slab with Cl, CO and an adatom, a finer k-mesh than the energies' moved an energy of adsorption by up to 0.07 eV (5.8%), a wider cell (where the site was the same) by 0.02 eV (1.8%), and more held layers by 0.10 eV (8.0%), where the percentages are of those energies' mean size. The film is taken to be this form of the crystal, though it may grow in another, or be amorphous.", "method": "Plane-wave PAW DFT in our DFT code. rev-vdW-DF2 made the structures and vibrations, from starts that learned potentials proposed, and r²SCAN+rVV10, optB88-vdW and RPBE are single points on those structures. optB88-vdW is close kin to rev-vdW-DF2, so their agreement shows little, and RPBE has no dispersion, so it binds large fragments too weakly. A star marks what is adsorbed. Each fragment is alone in its cell on a clean face, where a film that grows is crowded and rough. Energies are electronic, with no zero-point energy unless they say so. The slab is Al64Cu24, with its lowest 48 atoms held, in a cell of 1.46 nm² by 25 Å, with a dipole correction. Its k-mesh is 3×3 for structures and 3×3 for energies, which are extrapolated from a Gaussian smearing of 0.2 eV. Each energy had a search for lower electronic states. rev-vdW-DF2's also tested for a magnet, and the other methods have spin only where it found one. Wavenumbers are with the slab held still, so by the reduced mass the stretch of a bond to one of its atoms is too low, by up to about half where that atom is much the lighter. Reactants and products are each at their lowest found, and apart, from runs that aren't among those timed here. Atoms count as bonded within 1.22 times the sum of their covalent radii plus 0.1 Å, and hollows of different stacking aren't told apart.", "search": "The learned potential PET-MAD began 18 scans and 40 guesses with the bonds half made, and refined the lowest, which it also tried at 24 other places. Another learned potential climbed from 32 copies of the lowest tops. DFT tried 1 of the lowest paths, and a lower one may exist. Moves between sites and conformers are taken to be faster than the step. One calculator jumped between all these structures, which is the likely cause of any warning on its trajectory's energy.", "known_errors": ["Against 15 barriers of small molecules on Ru, Rh, Ir and NiAl, derived from measurements (three are those of functionals that match molecular beams, one of them RPBE), the mean absolute error was 0.41 eV (46% of the mean size) in rev-vdW-DF2, 0.50 (55%) in r²SCAN+rVV10, 0.35 (39%) in optB88-vdW and 0.16 (18%) in RPBE. On average rev-vdW-DF2 put the 7 from the gas 0.56 eV (77%) too low, the 5 splittings on the surface 0.29 eV (31%) too low and the 3 recombinations 0.28 eV (22%) too high. In rev-vdW-DF2, 29 differences between them of over 0.2 eV (0.87 on average) were 58% off, and 86% had the right sign. So rev-vdW-DF2 missed our pass mark (0.2 eV and 25%, with differences under 50% off and 85% right in sign). RPBE met it. Trends between faces are barely tested. No measured case had a halogen, a precursor or a large ligand, or was on Mo or a silicide.", "A random 162 steps were searched again on PET-MAD alone, about three times as hard and from another seed. In rev-vdW-DF2 its top was over 0.1 eV lower (about 14% of a typical barrier) in 24, and that much higher in 11. Only 10 of the lower ones were converged saddles that lead to the products, and those were at most 0.5 eV lower.", "As a test of the program alone, VASP made r²SCAN+rVV10 single points on the same structures for 1099 steps of smaller fragments without spin. Its barriers differed from our DFT code's by a mean 0.004 eV (0.6% of their mean size), and by at most 0.03."], "outcome": "The top is a saddle that was converged on DFT's forces, with a negative curvature along its mode. DFT relaxations from its two sides gave the structures before and after it. Those could stop at 0.05 eV/Å, so either may be a shelf and no true minimum.", "top_above_the_reactants_eV": {"rev-vdW-DF2": 0.79, "r²SCAN+rVV10": 0.84, "optB88-vdW": 0.9, "RPBE": 0.98, "range": "0.19 eV, 22% of their mean size (0.11 eV without RPBE)"}, "reaction_energy_eV": {"rev-vdW-DF2": -0.17, "r²SCAN+rVV10": -0.13, "optB88-vdW": -0.13, "RPBE": -0.1, "range": "0.07 eV, 53% of their mean size (0.04 eV without RPBE)", "signs": "agree"}, "rates": {"about": "By transition-state theory, at kT/h over the highest in free energy of the top and the two sides, with no tunnelling, diffusion or count of equivalent paths. Where two fragments meet, a constant is per site, and is to be multiplied by both coverages. The adsorbate's atoms vibrate harmonically on a rigid slab, with imaginary modes and those under 50 cm⁻¹ raised to that, which understates the entropy of what is loosely bound.", "°C": [200, 300, 400], "forward": {"rev-vdW-DF2_zero_point_change_to_the_top_eV": -0.06, "rev-vdW-DF2_prefactor_over_the_top_at_300_°C_per_s": "3.1e+12", "log10_rate_constant_per_s": {"rev-vdW-DF2": [4.6, 6.0, 7.0], "r²SCAN+rVV10": [4.1, 5.6, 6.7], "optB88-vdW": [3.5, 5.1, 6.2], "RPBE": [2.6, 4.4, 5.6], "range": [2.0, 1.6, 1.4], "range_without_RPBE": [1.1, 0.9, 0.8]}}, "backward": {"rev-vdW-DF2_zero_point_change_to_the_top_eV": -0.02, "rev-vdW-DF2_prefactor_over_the_top_at_300_°C_per_s": "1.2e+12", "log10_rate_constant_per_s": {"rev-vdW-DF2": [2.0, 3.8, 5.0], "r²SCAN+rVV10": [2.0, 3.7, 5.0], "optB88-vdW": [1.3, 3.2, 4.5], "RPBE": [0.8, 2.8, 4.1], "range": [1.2, 1.0, 0.9], "range_without_RPBE": [0.7, 0.6, 0.5]}}}, "in_rev-vdW-DF2": {"apart": {"SiCH3*": "Si to 3 Al", "CH3*": "C to 1 Al", "Si*": "Si to 4 Al and 1 Cu"}, "along_the_path": {"before": {"eV_against_the_top_on_the_structures_mesh": -0.44, "parting_C1–Si5_Å": 1.92, "bonded": "Si to 4 Al and 1 Cu"}, "top": {"eV_against_the_top_on_the_structures_mesh": 0.0, "parting_C1–Si5_Å": 2.27, "bonded": "C to 1 Al; Si to 4 Al and 1 Cu"}, "after": {"eV_against_the_top_on_the_structures_mesh": -0.61, "parting_C1–Si5_Å": 3.6, "bonded": "C to 1 Al; Si to 4 Al and 1 Cu"}}, "at_the_top": {"bonds_to_the_slab_Å": {"C1–Al(s)": [2.2], "Si5–Cu(s)": [2.44], "Si5–Al(s)": [2.56, 2.59, 2.6, 2.75]}, "own_bonds_Å": {"C1–H2": 1.1, "C1–H3": 1.12, "C1–H4": 1.1, "C1–Si5": 2.27}, "bader_charge_e": -1.3, "bader_charges_e": {"C1": -0.7, "H2": 0.03, "H3": 0.0, "H4": 0.03, "Si5": -0.66}, "work_function_eV": {"clean": 4.06, "with_it": 4.04}, "d_band_centre_of_the_bonded_atoms_when_clean_eV": -3.8, "largest_move_of_a_slab_atom_Å": 0.31, "wavenumbers_cm-1": "206i 128 149 163 208 252 330 574 678 1174 1359 1384 2801 2972 3039", "structure_Å": "C1 0.00 0.00 2.37; H2 -0.72 -0.62 2.92; H3 0.87 -0.68 2.20; H4 0.37 0.82 3.01; Si5 -1.71 1.15 1.41; Al(s) 0.40 0.20 0.22; Cu(s) -1.66 1.20 -1.03; Al(s) -0.65 3.21 0.25; Al(s) -3.83 2.24 0.04; Al(s) -2.73 -0.85 0.17"}}, "run_times": ["a search for a fragment's poses with the learned potential PET-MAD (93 atoms): 208 s on 16 vCPUs (AMD EPYC).", "a search for a step's saddles with the learned potential PET-MAD (93 atoms): 1,405 s on 16 vCPUs (AMD EPYC).", "rev-vdW-DF2 search for a saddle and its ends in our DFT code, with the learned potential PET-MAD choosing the steps (93 atoms): 943 s on 16 vCPUs (AMD EPYC).", "rev-vdW-DF2 relaxation of a slab in our DFT code (88 atoms): 45 s on 16 vCPUs (AMD EPYC).", "rev-vdW-DF2 single point on a slab in our DFT code, with a search for lower electronic states, 3 runs (88 to 93 atoms): 29 to 379 s each on 16 vCPUs (AMD EPYC).", "r²SCAN+rVV10 single point on a slab in our DFT code, with a search for lower electronic states, 2 runs (88 to 93 atoms): 112 to 278 s each on 16 vCPUs (AMD EPYC).", "optB88-vdW single point on a slab in our DFT code, with a search for lower electronic states, 2 runs (88 to 93 atoms): 32 to 79 s each on 16 vCPUs (AMD EPYC).", "RPBE single point on a slab in our DFT code, with a search for lower electronic states, 2 runs (88 to 93 atoms): 34 to 46 s each on 16 vCPUs (AMD EPYC).", "searches for saddles and their ends with a learned potential, and not DFT (93 atoms): 21 s on one shared H100.", "rev-vdW-DF2 force constants of an adsorbate by finite differences in our DFT code (93 atoms): 1,178 s on 16 vCPUs (AMD EPYC)."]}